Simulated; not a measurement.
{"series": "ZrO2 with 2 X on cation sites, in a cell of 32 formula units, with the dopants in quasi-random arrangement 2, stress-free", "what_changes": "the element X", "about": "These values are gathered from the members' own records, and the series may have further members that aren't given here. A pair of members is compared in the methods that have both. The methods disagree on it if two put it in opposite orders, each by more than any stated margin, and it's otherwise too close to tell if one is within that margin. Signs are counted likewise. A percentage is null where the mean size is within the margin. Agreement between methods doesn't show that they're right.", "quantities": [{"quantity": "the monoclinic (P2₁/c) phase's energy over the polar phase's, in meV per formula unit", "methods_and_checks": ["DFT, from structures that the learned potential PET-MAD proposed. Each semilocal functional has its own relaxations, and any other method is a single point on those of r²SCAN+rVV10. The nearest checks against measurements follow, for r²SCAN+rVV10. The tetragonal phase's energy over the monoclinic's at 0 K, against the heats of that change in hot HfO2 and ZrO2: 28% too high on 2 values (mark 30%); the change is 98% off. This missed our marks. Whether the dopants with which one lab found a high remanent polarisation (Y, La, Sr, Ba, Nd, Sm and Er) favour polar over monoclinic HfO2, at 6.25%, more than those with a low one (Al, Ga, In, Mg, Co and Ni): 42 of 42 pairs go the right way. This met our marks. The order within either group wasn't tested. Which way HfO2's phases move with more Y, Sr, Ba, Mg or Ce, against experiment: 5 of 6 go the right way. This met our marks. The wrong one is Mg's."], "members": [{"member": "Si", "r²SCAN+rVV10": -34.4, "r²SCAN": -52.1, "PBEsol": -49.7, "LDA": -35.2, "HSE06": -67.7}, {"member": "Ge", "r²SCAN+rVV10": -29.6, "r²SCAN": -44.0, "PBEsol": -46.9, "LDA": -35.9, "HSE06": -57.6}, {"member": "Ce", "r²SCAN+rVV10": -21.1, "r²SCAN": -37.5, "PBEsol": -40.0, "HSE06": -49.9}]}, {"quantity": "the tetragonal (P4₂/nmc) phase's energy over the polar phase's, in meV per formula unit", "methods_and_checks": ["DFT, from structures that the learned potential PET-MAD proposed. Each semilocal functional has its own relaxations, and any other method is a single point on those of r²SCAN+rVV10. The nearest checks against measurements follow, for r²SCAN+rVV10. The tetragonal phase's energy over the monoclinic's at 0 K, against the heats of that change in hot HfO2 and ZrO2: 28% too high on 2 values (mark 30%); the change is 98% off. This missed our marks. Whether the dopants with which one lab found a high remanent polarisation (Y, La, Sr, Ba, Nd, Sm and Er) favour polar over monoclinic HfO2, at 6.25%, more than those with a low one (Al, Ga, In, Mg, Co and Ni): 42 of 42 pairs go the right way. This met our marks. The order within either group wasn't tested. Which way HfO2's phases move with more Y, Sr, Ba, Mg or Ce, against experiment: 5 of 6 go the right way. This met our marks. The wrong one is Mg's."], "members": [{"member": "Si", "note": "Its own record lists a doubt. The cell that is listed as tetragonal is so only on average. It has distorted with the cell's own period, and only 67% of the Hf and Zr that could have eight bonds keep them. An undistorted tetragonal phase would lie higher.", "r²SCAN+rVV10": -30.2, "r²SCAN": -30.2, "PBEsol": -25.4, "LDA": -33.5, "HSE06": -30.2}, {"member": "Ge", "r²SCAN+rVV10": 3.7, "r²SCAN": 7.9, "PBEsol": 5.4, "LDA": -8.0, "HSE06": 9.6}, {"member": "Ce", "r²SCAN+rVV10": 19.0, "r²SCAN": 23.6, "PBEsol": 16.8, "LDA": -1.0, "HSE06": 24.8}], "agreement": {"margin": 2.0, "all methods": {"on_each_member's_sign": {"agree": 1, "disagree": 1, "too_close_to_tell": 1}, "on_each_pair's_order": {"agree": 3, "disagree": 0}}, "r²SCAN against r²SCAN+rVV10": {"on_each_member's_sign": {"agree": 3, "disagree": 0}, "on_each_pair's_order": {"agree": 3, "disagree": 0}, "mean_difference": 2.93, "mean_absolute_difference_as_percent_of_the_mean_size": 16.6, "mean_absolute_difference_in_changes_between_members_as_percent_of_their_mean_size": 9.3}, "PBEsol against r²SCAN+rVV10": {"on_each_member's_sign": {"agree": 3, "disagree": 0}, "on_each_pair's_order": {"agree": 3, "disagree": 0}, "mean_difference": 1.43, "mean_absolute_difference_as_percent_of_the_mean_size": 16.4, "mean_absolute_difference_in_changes_between_members_as_percent_of_their_mean_size": 14.2}, "LDA against r²SCAN+rVV10": {"on_each_member's_sign": {"agree": 1, "disagree": 1, "too_close_to_tell": 1}, "on_each_pair's_order": {"agree": 3, "disagree": 0}, "mean_difference": -11.7, "mean_absolute_difference_as_percent_of_the_mean_size": 66.2, "mean_absolute_difference_in_changes_between_members_as_percent_of_their_mean_size": 33.9}, "HSE06 against r²SCAN+rVV10": {"on_each_member's_sign": {"agree": 3, "disagree": 0}, "on_each_pair's_order": {"agree": 3, "disagree": 0}, "mean_difference": 3.9, "mean_absolute_difference_as_percent_of_the_mean_size": 22.1, "mean_absolute_difference_in_changes_between_members_as_percent_of_their_mean_size": 12.0}}}, {"quantity": "the polar phase's gap, in eV", "methods_and_checks": ["DFT, from structures that the learned potential PET-MAD proposed. Each semilocal functional has its own relaxations, and any other method is a single point on those of r²SCAN+rVV10. The gap counts a defect's level. The nearest checks against measurements follow. The HSE06 gap, against a film of Hf0.5Zr0.5O2: 6% too high on 1 value (mark 10%). This met our marks."], "members": [{"member": "Si", "r²SCAN+rVV10": 4.23, "r²SCAN": 4.26, "PBEsol": 3.7, "LDA": 3.67, "HSE06": 5.34}, {"member": "Ge", "r²SCAN+rVV10": 4.11, "r²SCAN": 4.13, "PBEsol": 3.48, "LDA": 3.51, "HSE06": 5.24}, {"member": "Ce", "r²SCAN+rVV10": 2.34, "r²SCAN": 2.3, "PBEsol": 2.06, "LDA": 2.12, "HSE06": 3.92}], "agreement": {"margin": 0.03, "all methods": {"on_each_member's_sign": {"agree": 3, "disagree": 0}, "on_each_pair's_order": {"agree": 3, "disagree": 0}}, "r²SCAN against r²SCAN+rVV10": {"on_each_member's_sign": {"agree": 3, "disagree": 0}, "on_each_pair's_order": {"agree": 3, "disagree": 0}, "mean_difference": 0.00333, "mean_absolute_difference_as_percent_of_the_mean_size": 0.8, "mean_absolute_difference_in_changes_between_members_as_percent_of_their_mean_size": 3.7}, "PBEsol against r²SCAN+rVV10": {"on_each_member's_sign": {"agree": 3, "disagree": 0}, "on_each_pair's_order": {"agree": 3, "disagree": 0}, "mean_difference": -0.48, "mean_absolute_difference_as_percent_of_the_mean_size": 13.5, "mean_absolute_difference_in_changes_between_members_as_percent_of_their_mean_size": 18.5}, "LDA against r²SCAN+rVV10": {"on_each_member's_sign": {"agree": 3, "disagree": 0}, "on_each_pair's_order": {"agree": 3, "disagree": 0}, "mean_difference": -0.46, "mean_absolute_difference_as_percent_of_the_mean_size": 12.9, "mean_absolute_difference_in_changes_between_members_as_percent_of_their_mean_size": 20.1}, "HSE06 against r²SCAN+rVV10": {"on_each_member's_sign": {"agree": 3, "disagree": 0}, "on_each_pair's_order": {"agree": 3, "disagree": 0}, "mean_difference": 1.27, "mean_absolute_difference_as_percent_of_the_mean_size": 35.8, "mean_absolute_difference_in_changes_between_members_as_percent_of_their_mean_size": 24.9}}}, {"quantity": "the barrier to uniform reversal by the tetragonal structure, in meV per formula unit", "methods_and_checks": ["DFT, from structures that the learned potential PET-MAD proposed. Each semilocal functional has its own relaxations, and any other method is a single point on those of r²SCAN+rVV10. A barrier is its top over the starting state, so it leaves out the larger climb from any lower structure on the way. Barriers have no measured values. The nearest checks against measurements follow, for r²SCAN+rVV10. The steepest slope of a uniform reversal's energy against its polarisation, on the route where it's least, against the coercive fields along c of (111) HfO2 films with Ce, Y or Zr: 7.7 times as large on 5 values (mark 50%). This missed our marks. Films switch by nuclei and moving walls."], "members": [{"member": "Si", "note": "Its own record lists a doubt. In r²SCAN the band by the tetragonal structure settled on another way than in r²SCAN+rVV10, so its top (30.1 meV per formula unit) isn't counted as this route's barrier.", "r²SCAN+rVV10": 30.1, "PBEsol": 31.2, "LDA": 28.4, "HSE06": 31.5}, {"member": "Ge", "r²SCAN": 27.5, "PBEsol": 26.9, "LDA": 24.8, "HSE06": 29.8}, {"member": "Ce", "r²SCAN+rVV10": 33.7, "r²SCAN": 33.3, "PBEsol": 32.1, "LDA": 28.0, "HSE06": 33.1}]}, {"quantity": "the barrier to uniform reversal across the cation planes, in meV per formula unit", "methods_and_checks": ["DFT, from structures that the learned potential PET-MAD proposed. Each semilocal functional has its own relaxations, and any other method is a single point on those of r²SCAN+rVV10. A barrier is its top over the starting state, so it leaves out the larger climb from any lower structure on the way. Barriers have no measured values. The nearest checks against measurements follow, for r²SCAN+rVV10. The steepest slope of a uniform reversal's energy against its polarisation, on the route where it's least, against the coercive fields along c of (111) HfO2 films with Ce, Y or Zr: 7.7 times as large on 5 values (mark 50%). This missed our marks. Films switch by nuclei and moving walls."], "members": [{"member": "Si", "r²SCAN+rVV10": 142.1, "r²SCAN": 149.5, "PBEsol": 145.9, "LDA": 147.8, "HSE06": 167.0}, {"member": "Ge", "r²SCAN+rVV10": 130.8, "r²SCAN": 147.6, "PBEsol": 132.4, "LDA": 124.2, "HSE06": 169.4}, {"member": "Ce", "r²SCAN+rVV10": 128.3, "r²SCAN": 141.3, "PBEsol": 134.2, "LDA": 131.2, "HSE06": 162.1}], "agreement": {"margin": 2.0, "all methods": {"on_each_member's_sign": {"agree": 3, "disagree": 0}, "on_each_pair's_order": {"agree": 1, "disagree": 2}}, "r²SCAN against r²SCAN+rVV10": {"on_each_member's_sign": {"agree": 3, "disagree": 0}, "on_each_pair's_order": {"agree": 2, "disagree": 0, "too_close_to_tell": 1}, "mean_difference": 12.4, "mean_absolute_difference_as_percent_of_the_mean_size": 9.3, "mean_absolute_difference_in_changes_between_members_as_percent_of_their_mean_size": 68.1}, "PBEsol against r²SCAN+rVV10": {"on_each_member's_sign": {"agree": 3, "disagree": 0}, "on_each_pair's_order": {"agree": 2, "disagree": 0, "too_close_to_tell": 1}, "mean_difference": 3.77, "mean_absolute_difference_as_percent_of_the_mean_size": 2.8, "mean_absolute_difference_in_changes_between_members_as_percent_of_their_mean_size": 31.2}, "LDA against r²SCAN+rVV10": {"on_each_member's_sign": {"agree": 3, "disagree": 0}, "on_each_pair's_order": {"agree": 2, "disagree": 1}, "mean_difference": 0.667, "mean_absolute_difference_as_percent_of_the_mean_size": 3.8, "mean_absolute_difference_in_changes_between_members_as_percent_of_their_mean_size": 89.1}, "HSE06 against r²SCAN+rVV10": {"on_each_member's_sign": {"agree": 3, "disagree": 0}, "on_each_pair's_order": {"agree": 2, "disagree": 1}, "mean_difference": 32.4, "mean_absolute_difference_as_percent_of_the_mean_size": 24.3, "mean_absolute_difference_in_changes_between_members_as_percent_of_their_mean_size": 99.3}}}, {"quantity": "the barrier on the lowest free path found, in meV per formula unit", "methods_and_checks": ["DFT, from structures that the learned potential PET-MAD proposed. Each semilocal functional has its own relaxations, and any other method is a single point on those of r²SCAN+rVV10. A barrier is its top over the starting state, so it leaves out the larger climb from any lower structure on the way. On a free path the rows of atoms needn't reverse in step, so its barrier depends on the cell's size. The main method is r²SCAN+rVV10. The other methods have only the saddle that is highest in the main one. Barriers have no measured values. The nearest checks against measurements follow, for r²SCAN+rVV10. The steepest slope of a uniform reversal's energy against its polarisation, on the route where it's least, against the coercive fields along c of (111) HfO2 films with Ce, Y or Zr: 7.7 times as large on 5 values (mark 50%). This missed our marks. Films switch by nuclei and moving walls."], "members": [{"member": "Si", "note": "Its own record lists a doubt. In PET-MAD the free path passes through a structure 26 meV per formula unit below both polar states. The barrier that is given counts from the start, and the climb out of that structure is larger.", "r²SCAN+rVV10": 13.0, "r²SCAN": 11.2, "PBEsol": 13.2, "LDA": 1.2, "HSE06": 18.4}, {"member": "Ge", "r²SCAN+rVV10": 15.6, "r²SCAN": 15.2, "PBEsol": 17.5, "LDA": 15.4, "HSE06": 15.2}, {"member": "Ce", "r²SCAN+rVV10": 33.3, "r²SCAN": 32.9, "PBEsol": 31.5, "LDA": 27.1, "HSE06": 32.8}], "agreement": {"margin": 2.0, "all methods": {"on_each_member's_sign": {"agree": 2, "disagree": 0, "too_close_to_tell": 1}, "on_each_pair's_order": {"agree": 2, "disagree": 1}}, "r²SCAN against r²SCAN+rVV10": {"on_each_member's_sign": {"agree": 3, "disagree": 0}, "on_each_pair's_order": {"agree": 3, "disagree": 0}, "mean_difference": -0.867, "mean_absolute_difference_as_percent_of_the_mean_size": 4.2, "mean_absolute_difference_in_changes_between_members_as_percent_of_their_mean_size": 6.9}, "PBEsol against r²SCAN+rVV10": {"on_each_member's_sign": {"agree": 3, "disagree": 0}, "on_each_pair's_order": {"agree": 3, "disagree": 0}, "mean_difference": 0.1, "mean_absolute_difference_as_percent_of_the_mean_size": 6.3, "mean_absolute_difference_in_changes_between_members_as_percent_of_their_mean_size": 18.2}, "LDA against r²SCAN+rVV10": {"on_each_member's_sign": {"agree": 2, "disagree": 0, "too_close_to_tell": 1}, "on_each_pair's_order": {"agree": 3, "disagree": 0}, "mean_difference": -6.07, "mean_absolute_difference_as_percent_of_the_mean_size": 29.4, "mean_absolute_difference_in_changes_between_members_as_percent_of_their_mean_size": 57.1}, "HSE06 against r²SCAN+rVV10": {"on_each_member's_sign": {"agree": 3, "disagree": 0}, "on_each_pair's_order": {"agree": 2, "disagree": 1}, "mean_difference": 1.5, "mean_absolute_difference_as_percent_of_the_mean_size": 10.2, "mean_absolute_difference_in_changes_between_members_as_percent_of_their_mean_size": 29.1}}}, {"quantity": "the polarisation that reverses by the tetragonal structure, in μC/cm²", "methods_and_checks": ["DFT, from structures that the learned potential PET-MAD proposed. Each semilocal functional has its own relaxations, and any other method is a single point on those of r²SCAN+rVV10. The nearest checks against measurements follow, for r²SCAN+rVV10. The polarisation by the tetragonal route, against spontaneous ones inferred from Y-doped HfO2 films: 12% off on 3 values (mark 20%). This met our marks. That polarisation, against √3 times the remanent one of (111) HfO2 films with Ce, Y or Zr: 2.1 times as large on 5 values (mark 20%); the changes are 46% off; 2 of 2 go the right way. This missed our marks. A remanent value counts only the part of a film that is polar and switches."], "members": [{"member": "Si", "r²SCAN+rVV10": 36.6, "r²SCAN": 34.7, "PBEsol": 38.0, "LDA": 40.0}, {"member": "Ge", "r²SCAN+rVV10": 44.0, "r²SCAN": 41.2, "PBEsol": 45.3, "LDA": 48.2}, {"member": "Ce", "r²SCAN+rVV10": 51.0, "r²SCAN": 49.0, "PBEsol": 51.5, "LDA": 53.3}], "agreement": {"margin": 0.3, "all methods": {"on_each_member's_sign": {"agree": 3, "disagree": 0}, "on_each_pair's_order": {"agree": 3, "disagree": 0}}, "r²SCAN against r²SCAN+rVV10": {"on_each_member's_sign": {"agree": 3, "disagree": 0}, "on_each_pair's_order": {"agree": 3, "disagree": 0}, "mean_difference": -2.23, "mean_absolute_difference_as_percent_of_the_mean_size": 5.1, "mean_absolute_difference_in_changes_between_members_as_percent_of_their_mean_size": 6.2}, "PBEsol against r²SCAN+rVV10": {"on_each_member's_sign": {"agree": 3, "disagree": 0}, "on_each_pair's_order": {"agree": 3, "disagree": 0}, "mean_difference": 1.07, "mean_absolute_difference_as_percent_of_the_mean_size": 2.4, "mean_absolute_difference_in_changes_between_members_as_percent_of_their_mean_size": 6.2}, "LDA against r²SCAN+rVV10": {"on_each_member's_sign": {"agree": 3, "disagree": 0}, "on_each_pair's_order": {"agree": 3, "disagree": 0}, "mean_difference": 3.3, "mean_absolute_difference_as_percent_of_the_mean_size": 7.5, "mean_absolute_difference_in_changes_between_members_as_percent_of_their_mean_size": 13.2}}}, {"quantity": "the polarisation that reverses across the cation planes, in μC/cm²", "methods_and_checks": ["DFT, from structures that the learned potential PET-MAD proposed. Each semilocal functional has its own relaxations, and any other method is a single point on those of r²SCAN+rVV10. The nearest checks against measurements follow, for r²SCAN+rVV10. The polarisation by the tetragonal route, against spontaneous ones inferred from Y-doped HfO2 films: 12% off on 3 values (mark 20%). This met our marks. That polarisation, against √3 times the remanent one of (111) HfO2 films with Ce, Y or Zr: 2.1 times as large on 5 values (mark 20%); the changes are 46% off; 2 of 2 go the right way. This missed our marks. A remanent value counts only the part of a film that is polar and switches."], "members": [{"member": "Si", "r²SCAN+rVV10": 84.0, "r²SCAN": 85.2, "PBEsol": 83.2, "LDA": 83.2}, {"member": "Ge", "r²SCAN+rVV10": 76.3, "r²SCAN": 78.3, "PBEsol": 75.5, "LDA": 74.6}, {"member": "Ce", "r²SCAN+rVV10": 68.1, "r²SCAN": 69.5, "PBEsol": 68.1, "LDA": 68.2}], "agreement": {"margin": 0.3, "all methods": {"on_each_member's_sign": {"agree": 3, "disagree": 0}, "on_each_pair's_order": {"agree": 3, "disagree": 0}}, "r²SCAN against r²SCAN+rVV10": {"on_each_member's_sign": {"agree": 3, "disagree": 0}, "on_each_pair's_order": {"agree": 3, "disagree": 0}, "mean_difference": 1.53, "mean_absolute_difference_as_percent_of_the_mean_size": 2.0, "mean_absolute_difference_in_changes_between_members_as_percent_of_their_mean_size": 5.0}, "PBEsol against r²SCAN+rVV10": {"on_each_member's_sign": {"agree": 3, "disagree": 0}, "on_each_pair's_order": {"agree": 3, "disagree": 0}, "mean_difference": -0.533, "mean_absolute_difference_as_percent_of_the_mean_size": 0.7, "mean_absolute_difference_in_changes_between_members_as_percent_of_their_mean_size": 5.0}, "LDA against r²SCAN+rVV10": {"on_each_member's_sign": {"agree": 3, "disagree": 0}, "on_each_pair's_order": {"agree": 3, "disagree": 0}, "mean_difference": -0.8, "mean_absolute_difference_as_percent_of_the_mean_size": 1.1, "mean_absolute_difference_in_changes_between_members_as_percent_of_their_mean_size": 11.3}}}]}